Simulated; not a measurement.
{"formula": "YbNiIn2", "space_group": "Cmcm", "property": "plasma frequency and Fermi velocity", "method": {"name": "r²SCAN", "program": "The DFT code and BoltzTraP2 26.3.1", "known_error": "In our tests on 28 metals, its plasma frequencies missed the measured ones by 13% in the median and were mostly too high, most of all in the magnets Fe and FeSn, at 1.7 and 2.6 times the measured."}, "notes": ["BoltzTraP2 interpolated the bands from 1463 irreducible k-points. The sums over the Fermi surface are at 300 K, without spin–orbit coupling. The plasma frequency is Drude's, unscreened. All electrons are taken to have one mean free path λ, which isn't calculated. Correlations that make electrons heavier are left out.", "The remaining notes are on the crystal's structure and ground state.", "r²SCAN binds trivalent Yb too weakly, by about 0.6 eV for each Yb atom beyond its usual error, and divalent YbCl₂ by 0.4, in our tests against measurement. It also puts Yb's filled 4f levels too high, which narrows the gap of a compound of divalent Yb or closes it."], "caution": "The crystal's structure or ground state is in some doubt; see the notes after the results.", "values": {"plasma_frequency_eV": 3.84, "rms_fermi_velocity_1e5_m_per_s": 3.76, "resistivity_times_mean_free_path_1e-16_ohm_m2": 13.5, "lowest_plasma_frequency_eV": 3.57, "highest_plasma_frequency_eV": 3.99, "resistivity_times_mean_free_path_along_best_axis_1e-16_ohm_m2": 12.4, "resistivity_times_mean_free_path_along_worst_axis_1e-16_ohm_m2": 15.5}, "structure": {"cell": {"a": 4.273, "b": 10.281, "c": 7.546}, "sites": [["Yb", "4c", 0, 0.0625, 0.25], ["Ni", "4c", 0, 0.7815, 0.25], ["In", "8f", 0, 0.352, 0.0517]], "relaxed_in": "r²SCAN", "starting_structure": "a measured one from the Crystallography Open Database"}, "ground_state": {"method": "r²SCAN", "program": "dft", "energy_above_hull_meV_per_atom": 0, "magnetic_order": "none"}, "notes_on_the_results": {"notes": ["The plasma frequency is 3.99 eV along c, 3.95 along a and 3.57 along b, with a root mean square of 3.84. On their own k-mesh, these sums have 0.83 states per eV and atom at the Fermi level.", "The resistivity times λ is 12.4 × 10⁻¹⁶ Ω m² along a, 12.9 along c and 15.5 along b, with a harmonic mean of 13.5.", "The remaining notes are on the crystal's structure and ground state.", "One structure of this formula that might lie lower, YbNiIn₂ (a second form in space group Cmcm, with 40 atoms in its primitive cell), went uncalculated, so the energy above the hull may be too low.", "Spin–orbit coupling takes the ground state's density of states at the Fermi level from 0.86 to 1.93 per eV per atom. So large a change may come from a sharp peak, and is then unreliable."]}, "run_times": {"this_property": ["r²SCAN single point with band energies (8 atoms, 288 k-points, bands at 90 k-points): 34 s on 4 vCPUs (AMD EPYC).", "r²SCAN single point with band energies, 7 runs (8 atoms, 288 k-points): from 16 s (bands at 320 k-points) to 40 s (bands at 731 k-points) on 16 vCPUs (AMD EPYC), summing to 3.2 min.", "BoltzTraP2, band interpolation and Boltzmann transport, 4 runs (8 atoms, 19 bands): from 11 s (90 irreducible k-points) to 23 s (1,463 irreducible k-points) on 4 vCPUs, summing to 71 s.", "Together these used 58 vCPU-minutes."]}}